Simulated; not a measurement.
{"formula": "Sr2CrN3", "space_group": "P-1", "property": "Seebeck coefficient against doping and temperature", "of": {"carriers": "electrons"}, "method": {"name": "Boltzmann equation at a constant relaxation time, on HSE06's bands with spin–orbit coupling, as our own script fitted them to its levels and r²SCAN's", "program": "The DFT code and BoltzTraP2 26.3.1", "known_error": "In our tests on 16 doped crystals with gaps under 1 eV in r²SCAN, it missed 66 measured coefficients by 20 μV/K in the median, and nine in ten by under 70."}, "notes": ["BoltzTraP2 interpolated the bands from 374 k-points that symmetry leaves distinct, and misses further points near the edges by about 1 meV.", "Each mass is that of one parabolic band with as many electrons and the same conductivity or Seebeck coefficient.", "The values without an axis are for grains of all orientations side by side. In so low a symmetry the axes are the conductivity's principal ones, which are found anew at each doping and temperature.", "While one sign of carrier conducts, the coefficient depends on how the relaxation time changes with energy, and not on its length. The second set of values has scattering in proportion to the density of states, which in doped crystals missed measurements by more, nearly always falling short, and sometimes had the wrong sign.", "The highest power factor is sought among the dopings of 10¹⁷ to 10²¹ per cm³ that give the coefficient the carriers' own sign, and leave the Fermi level within 0.5 eV of the gap.", "Doping only moves the Fermi level in the static crystal's bands, which is crude at 10²¹ per cm³. Phonon drag and polarons are left out, and whether the crystal can be so doped or so heated isn't calculated."], "values": {"net_doping_per_cm3": [1e+18, 1e+19, 1e+20, 1e+21], "seebeck_coefficient_microvolt_per_K": {"300 K": [-575, -378, -192, -59], "600 K": [-670, -472, -278, -107], "900 K": [-720, -522, -325, -139]}, "seebeck_coefficient_with_scattering_by_density_of_states_microvolt_per_K": {"300 K": [-510, -314, -135, -36], "600 K": [-609, -411, -220, -62], "900 K": [-662, -464, -268, -88]}, "seebeck_coefficient_by_axis_microvolt_per_K": {"best conducting": {"300 K": [-580, -383, -198, -62], "600 K": [-676, -478, -284, -110], "900 K": [-724, -526, -329, -142]}, "second": {"300 K": [-575, -378, -193, -54], "600 K": [-665, -466, -271, -92], "900 K": [-706, -508, -311, -120]}, "third": {"300 K": [-559, -362, -175, -61], "600 K": [-660, -462, -270, -121], "900 K": [-727, -529, -334, -162]}}, "conductivity_over_relaxation_time_1e18_per_ohm_m_s": {"300 K": [0.025, 0.25, 2.4, 20], "600 K": [0.022, 0.22, 2.1, 18], "900 K": [0.019, 0.19, 1.8, 16]}, "conductivity_over_relaxation_time_by_axis_1e18_per_ohm_m_s": {"best conducting": {"300 K": [0.039, 0.39, 3.9, 34], "600 K": [0.036, 0.36, 3.5, 31], "900 K": [0.031, 0.31, 3.1, 27]}, "second": {"300 K": [0.022, 0.22, 2.1, 17], "600 K": [0.019, 0.19, 1.8, 15], "900 K": [0.015, 0.15, 1.5, 12]}, "third": {"300 K": [0.014, 0.14, 1.3, 8.1], "600 K": [0.011, 0.11, 1.0, 8.2], "900 K": [0.009, 0.09, 0.88, 7.7]}}, "fermi_level_above_the_conduction_band_bottom_eV": {"300 K": [-0.11, -0.05, 0.02, 0.16], "600 K": [-0.28, -0.16, -0.03, 0.15], "900 K": [-0.47, -0.29, -0.11, 0.11]}, "conductivity_mass_in_electron_masses": {"300 K": [1.1, 1.1, 1.2, 1.4], "600 K": [1.3, 1.3, 1.3, 1.6], "900 K": [1.5, 1.5, 1.5, 1.8]}, "seebeck_mass_in_electron_masses": {"300 K": [1.9, 1.9, 1.9, 2.0], "600 K": [2.0, 2.0, 2.0, 1.9], "900 K": [1.9, 1.9, 1.9, 1.8]}, "highest_power_factor_over_relaxation_time_1e10_W_per_m_K2_s": {"300 K": 9.9, "600 K": 23, "900 K": 32}, "doping_at_that_power_factor_per_cm3": {"300 K": 3e+20, "600 K": 5e+20, "900 K": 6e+20}, "seebeck_coefficient_at_that_power_factor_microvolt_per_K": {"300 K": -131, "600 K": -156, "900 K": -174}, "gap_of_these_bands_eV": 1.94}, "structure": {"cell": {"a": 5.716, "b": 5.952, "c": 6.644, "alpha": 72.94, "beta": 67.99, "gamma": 64.38}, "sites": [["Sr", "2i", 0.0839, 0.1851, 0.1699], ["Sr", "2i", 0.3416, 0.557, 0.3032], ["Cr", "2i", 0.3617, 0.0575, 0.6819], ["N", "2i", 0.1327, 0.3542, 0.7372], ["N", "2i", 0.3089, 0.9163, 0.4923], ["N", "2i", 0.4003, 0.8377, 0.909]], "relaxed_in": "r²SCAN", "starting_structure": "a measured one from the Crystallography Open Database"}, "ground_state": {"method": "r²SCAN", "program": "dft", "energy_above_hull_meV_per_atom": 0, "magnetic_order": "none"}, "notes_on_the_results": {"notes": ["The bands are r²SCAN's, corrected by a fit to HSE06's own levels at 45 k-points. Near the edges the fit misses a point that is left out of it by about 6 meV, on average.", "The bands have a gap of 1.94 eV, against a gap of 0.94 eV in r²SCAN with spin–orbit coupling.", "Within 0.3 eV of their bottom, the conduction bands have minima at a point near k = (0.06, −0.25, 0.18) (2 valleys). Here k is in the reciprocal axes of the conventional cell. Valleys with a barrier of under 15 meV between them count as one.", "The remaining notes are on the crystal's structure and ground state.", "At its size, the gap in r²SCAN is typically 20 to 40% too narrow, by our tests, and can be under half the real one."]}, "run_times": {"this_property": ["r²SCAN+SOC single point with band energies, 6 runs (12 atoms, 100 k-points): from 18 s (bands at 14 k-points) to 44 s (bands at 101 k-points) on 16 vCPUs (AMD EPYC), summing to 3.0 min.", "Gaussian-process model of a hybrid's correction to the bands, 3 runs: 1 s each on 4 vCPUs (Intel Xeon), summing to 3 s.", "HSE06+SOC single point with band energies, 2 runs (12 atoms, 3×3×3 k-mesh, light settings): 80 s (bands at 18 k-points) and 91 s (bands at 13 k-points) on 16 vCPUs (AMD EPYC).", "BoltzTraP2, band interpolation and Boltzmann transport (12 atoms, 6 bands, 374 irreducible k-points): 4 s on 4 vCPUs (Intel Xeon).", "BoltzTraP2, band interpolation and search for valleys (12 atoms, 6 bands, 374 irreducible k-points): 2 s on 4 vCPUs (Intel Xeon).", "Together these used 94 vCPU-minutes."]}}